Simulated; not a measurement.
{"material": "amorphous Y₀.₉Hf₀.₁O₁.₅₅ on SiGe₃", "family": "amorphous insulators on silicon, germanium and other cubic channels", "design": {"channel": "SiGe3", "host": "Y", "guest": "Hf", "share": 0.1, "nitrogen": 0}, "what": "one periodic stack of amorphous Y₀.₉Hf₀.₁O₁.₅₅ and SiGe₃(001), with two interfaces", "formula": "Hf5Y42Ge64O89Si24", "method": "A stack is periodic, with two abrupt interfaces on SiGe₃(001), and has no native oxide, interlayer, hydrogen or fixed charge. The insulator has just enough extra anions to take the electrons of the faces' cut bonds. The channel is an unstrained, ordered cell of eight atoms, and not a random alloy. The insulator was melted and quenched between the faces by the learned potential PET-MAD, with every mass set to 25 u, under restraints that keep the channel whole, its back bonds free of anions, the anions apart and the film unpolarised. Then r²SCAN relaxed it for up to about eight steps at one k-point, with the channel's inner planes held, and lined up the two sides by the potentials at their atoms. The insulator's edges are medians over 6 cells of the glass alone, which PET-MAD quenched and r²SCAN relaxed. They are from PBE0 with 1/ε∞ of exact exchange, in one snapshot of PET-MAD's zero-point and 300 K vibrations. The channel's edges are HSE06's at r²SCAN's lattice, with the valence edge raised as spin–orbit coupling raises r²SCAN's. The code is our DFT code, but for the channel's lattice and spin–orbit shift and the glass's ε∞, which are VASP's.", "check_against_measurements": {"summary": "This method failed its check, against internal photoemission from one group on 12 channels and photoemission from seven groups on silicon. Between channels, a change in the insulator's conduction edge over the channel's valence edge was 0.68 eV off (root mean square), where 0.5 was allowed and predicting no change gives 0.70. A change of insulator was 0.69 eV off for electrons, against 0.64, and 0.87 for holes, against 0.92. Without silica, both were about twice as far off as predicting no change. Against internal photoemission, the conduction edges of insulators other than silica lay 0.5 eV too low on silicon, on average, and 0.5 eV too high on germanium. Barriers for holes were 0.7 eV too high on average, and Al₂O₃'s and HfO₂'s on silicon 0.9 to 2.3 eV too high. Nine of the alloy channels weren't compared, SiGe among them. The channel's gap, which the barrier for electrons subtracts, is unchecked, as are the density, the permittivity and the bonds.", "properties": {}}, "caveats": ["The potential feels no long-range field, and it sets where the ions near the interface end up, and so the interface's dipole. Melting eight pairs again in r²SCAN moved their mean barriers by up to 0.7 eV, and the standard errors leave that out.", "A stack has a gap if r²SCAN gives it over 0.3 eV at its one k-point. The others are averaged in, and the mean is unsound if they are the majority.", "By our own rule, a cell is partly crystallised if its cations' strongest Bragg peak is over half a perfect crystal's. Glassy ones have 0.15 to 0.4 of it, and some lie between.", "The hybrid's gaps of these glasses can miss those of real films by about 2 eV either way. Silica's is 9.9 eV against a measured 8.9 (Afanas'ev and Stesmans, 2000)."], "this_stack": {"electron_barrier_ev": 2.324, "hole_barrier_ev": 2.605, "r2scan_gap_at_one_k_point_ev": 1.227}, "mean_of_all_stacks": {"electron_barrier_ev": 2.135, "hole_barrier_ev": 2.794, "percent_with_a_gap": 80.0}, "partly_crystallised": false, "strongest_bragg_peak_of_the_cations": 0.333, "mean_atom_of_the_channel_faces": {"bonds_to_insulator_anions": 2.062, "bonds_to_insulator_cations": 0.0, "bonds_along_the_face": 0.0, "share_with_under_four_bonds": 0.0}, "largest_force_left_ev_angstrom": 0.343, "quench_ps": 13.8, "structure_from_learned_potential": {"lattice_angstrom": [[11.229, 0.0, 0.0], [0.0, 11.229, 0.0], [0.0, 0.0, 32.974]], "sites_fractional": [["Ge", 0.0328, 0.0226, 0.4271], ["Ge", 0.245, 0.2375, 0.4297], ["Ge", 0.9824, 0.4844, 0.4281], ["Ge", 0.2749, 0.7567, 0.4281], ["Ge", 0.4749, 0.9788, 0.4211], ["Ge", 0.7843, 0.2638, 0.4189], ["Ge", 0.5316, 0.5209, 0.4235], ["Ge", 0.7358, 0.7446, 0.4252], ["Ge", 0.3655, 0.1228, 0.3806], ["Ge", 0.3805, 0.6228, 0.382], ["Ge", 0.8911, 0.1186, 0.3801], ["Ge", 0.8708, 0.6217, 0.3836], ["Si", 0.1349, 0.3823, 0.3871], ["Si", 0.1356, 0.8755, 0.3859], ["Si", 0.6396, 0.3804, 0.3806], ["Si", 0.6299, 0.882, 0.3822], ["Si", 0.2461, 0.9962, 0.3399], ["Si", 0.2512, 0.5, 0.3421], ["Si", 0.753, 0.0024, 0.3409], ["Si", 0.7524, 0.5035, 0.3389], ["Ge", 0.0107, 0.2582, 0.3415], ["Ge", 0.0036, 0.7521, 0.3439], ["Ge", 0.503, 0.2522, 0.3421], ["Ge", 0.5051, 0.7542, 0.3407], ["Ge", 0.1264, 0.1236, 0.298], ["Ge", 0.3736, 0.3764, 0.298], ["Ge", 0.1264, 0.6236, 0.298], ["Ge", 0.3736, 0.8764, 0.298], ["Ge", 0.6264, 0.1236, 0.298], ["Ge", 0.8736, 0.3764, 0.298], ["Ge", 0.6264, 0.6236, 0.298], ["Ge", 0.8736, 0.8764, 0.298], ["Ge", 0.0014, 0.9986, 0.2545], ["Ge", 0.2486, 0.2514, 0.2545], ["Ge", 0.0014, 0.4986, 0.2545], ["Ge", 0.2486, 0.7514, 0.2545], ["Ge", 0.5014, 0.9986, 0.2545], ["Ge", 0.7486, 0.2514, 0.2545], ["Ge", 0.5014, 0.4986, 0.2545], ["Ge", 0.7486, 0.7514, 0.2545], ["Ge", 0.3736, 0.1236, 0.2119], ["Ge", 0.3736, 0.6236, 0.2119], ["Ge", 0.8736, 0.1236, 0.2119], ["Ge", 0.8736, 0.6236, 0.2119], ["Si", 0.1264, 0.3764, 0.2119], ["Si", 0.1264, 0.8764, 0.2119], ["Si", 0.6264, 0.3764, 0.2119], ["Si", 0.6264, 0.8764, 0.2119], ["Si", 0.2486, 0.9986, 0.1703], ["Si", 0.2486, 0.4986, 0.1703], ["Si", 0.7486, 0.9986, 0.1703], ["Si", 0.7486, 0.4986, 0.1703], ["Ge", 0.0014, 0.2514, 0.1703], ["Ge", 0.0014, 0.7514, 0.1703], ["Ge", 0.5014, 0.2514, 0.1703], ["Ge", 0.5014, 0.7514, 0.1703], ["Ge", 0.1264, 0.1236, 0.1277], ["Ge", 0.3736, 0.3764, 0.1277], ["Ge", 0.1264, 0.6236, 0.1277], ["Ge", 0.3736, 0.8764, 0.1277], ["Ge", 0.6264, 0.1236, 0.1277], ["Ge", 0.8736, 0.3764, 0.1277], ["Ge", 0.6264, 0.6236, 0.1277], ["Ge", 0.8736, 0.8764, 0.1277], ["Ge", 0.0015, 0.0025, 0.082], ["Ge", 0.2424, 0.2547, 0.0832], ["Ge", 0.0036, 0.502, 0.0827], ["Ge", 0.2457, 0.751, 0.0816], ["Ge", 0.5031, 0.0025, 0.0835], ["Ge", 0.7468, 0.2497, 0.0831], ["Ge", 0.4969, 0.5039, 0.0831], ["Ge", 0.7509, 0.7509, 0.083], ["Ge", 0.3684, 0.1241, 0.0419], ["Ge", 0.364, 0.6179, 0.0371], ["Ge", 0.8738, 0.1275, 0.0386], ["Ge", 0.8751, 0.6261, 0.0384], ["Si", 0.1378, 0.3937, 0.0394], ["Si", 0.1279, 0.8825, 0.0377], ["Si", 0.6249, 0.3811, 0.0424], ["Si", 0.6378, 0.8865, 0.0417], ["Si", 0.2743, 0.9845, 0.9974], ["Si", 0.2632, 0.4989, 0.983], ["Si", 0.77, 0.9893, 0.9951], ["Si", 0.7592, 0.4857, 0.9999], ["Ge", 0.9842, 0.2857, 0.0015], ["Ge", 0.9855, 0.7746, 0.9934], ["Ge", 0.4793, 0.2711, 0.0016], ["Ge", 0.4944, 0.7693, 0.0051], ["O", 0.8024, 0.7913, 0.5524], ["O", 0.6496, 0.9811, 0.5401], ["O", 0.0196, 0.5272, 0.8895], ["O", 0.5342, 0.2394, 0.952], ["O", 0.8491, 0.1639, 0.5392], ["O", 0.4163, 0.3641, 0.591], ["Y", 0.7012, 0.9435, 0.6751], ["O", 0.3563, 0.5921, 0.6506], ["O", 0.5318, 0.2586, 0.8752], ["O", 0.2757, 0.0447, 0.8647], ["O", 0.6853, 0.554, 0.9654], ["Y", 0.9085, 0.3788, 0.9113], ["O", 0.4995, 0.0683, 0.4638], ["O", 0.7545, 0.7719, 0.6402], ["O", 0.2455, 0.9173, 0.6304], ["O", 0.4905, 0.4685, 0.4722], ["O", 0.9156, 0.016, 0.7898], ["O", 0.5275, 0.519, 0.8869], ["O", 0.293, 0.095, 0.5502], ["Y", 0.1344, 0.5835, 0.5263], ["O", 0.3924, 0.8588, 0.4457], ["Y", 0.9588, 0.7614, 0.5911], ["O", 0.8579, 0.3898, 0.9804], ["O", 0.7741, 0.0151, 0.8761], ["O", 0.7052, 0.3087, 0.6133], ["O", 0.5443, 0.2805, 0.7943], ["O", 0.8695, 0.8931, 0.9752], ["O", 0.6455, 0.9956, 0.7898], ["O", 0.1266, 0.537, 0.9684], ["Y", 0.4199, 0.3796, 0.6578], ["Hf", 0.6459, 0.1394, 0.906], ["O", 0.7724, 0.2561, 0.8806], ["Y", 0.6854, 0.1537, 0.5758], ["O", 0.7838, 0.7736, 0.8023], ["Y", 0.88, 0.6234, 0.8461], ["Hf", 0.1733, 0.8991, 0.8581], ["O", 0.5197, 0.7583, 0.8795], ["Y", 0.2829, 0.6184, 0.7111], ["O", 0.7838, 0.5502, 0.7135], ["O", 0.2793, 0.3097, 0.7938], ["Y", 0.4426, 0.6612, 0.5089], ["Y", 0.9382, 0.1412, 0.7342], ["O", 0.9808, 0.9492, 0.5699], ["O", 0.7549, 0.4305, 0.5304], ["Y", 0.3915, 0.186, 0.8317], ["O", 0.3033, 0.8232, 0.7116], ["Y", 0.6, 0.4426, 0.5771], ["O", 0.9568, 0.5977, 0.5548], ["Y", 0.1336, 0.6835, 0.7929], ["O", 0.5188, 0.7772, 0.7976], ["Y", 0.8479, 0.9637, 0.5201], ["O", 0.7708, 0.509, 0.8021], ["Y", 0.3253, 0.7204, 0.602], ["O", 0.252, 0.8417, 0.8079], ["O", 0.2789, 0.2982, 0.8814], ["O", 0.3279, 0.2727, 0.4735], ["Y", 0.7966, 0.6243, 0.5179], ["O", 0.3539, 0.3721, 0.981], ["O", 0.3818, 0.8853, 0.9871], ["O", 0.6092, 0.0218, 0.6221], ["O", 0.0237, 0.2471, 0.9512], ["O", 0.2434, 0.0364, 0.9533], ["O", 0.0306, 0.2744, 0.869], ["Y", 0.8843, 0.7162, 0.6936], ["O", 0.2544, 0.7944, 0.8983], ["Hf", 0.6379, 0.6385, 0.9132], ["O", 0.5968, 0.503, 0.6405], ["Y", 0.6442, 0.4008, 0.8431], ["Y", 0.4337, 0.425, 0.7623], ["O", 0.1318, 0.1365, 0.4453], ["O", 0.4946, 0.5943, 0.7249], ["O", 0.2329, 0.5756, 0.859], ["Y", 0.5806, 0.1458, 0.746], ["Y", 0.8986, 0.4338, 0.7597], ["O", 0.0312, 0.7735, 0.8534], ["Y", 0.5708, 0.6684, 0.6705], ["O", 0.1202, 0.3772, 0.5347], ["O", 0.5305, 0.2138, 0.5367], ["O", 0.7071, 0.0569, 0.958], ["O", 0.5447, 0.7542, 0.9543], ["Y", 0.1235, 0.8847, 0.6922], ["O", 0.91, 0.9021, 0.7131], ["Y", 0.4199, 0.9994, 0.6521], ["Y", 0.6411, 0.8801, 0.8458], ["Y", 0.918, 0.335, 0.5204], ["O", 0.2985, 0.4042, 0.7105], ["O", 0.792, 0.7831, 0.4719], ["O", 0.7536, 0.0757, 0.7212], ["Y", 0.9047, 0.1418, 0.8415], ["O", 0.8961, 0.3538, 0.4452], ["O", 0.9285, 0.2611, 0.7876], ["Y", 0.6503, 0.6437, 0.7683], ["O", 0.0366, 0.0148, 0.8796], ["Hf", 0.7912, 0.9173, 0.7644], ["O", 0.0874, 0.6977, 0.7292], ["O", 0.534, 0.012, 0.8858], ["Hf", 0.1538, 0.6278, 0.9132], ["O", 0.2964, 0.5888, 0.7782], ["O", 0.7661, 0.514, 0.8867], ["O", 0.3891, 0.0925, 0.7678], ["Y", 0.5352, 0.2679, 0.4762], ["O", 0.1541, 0.7595, 0.566], ["O", 0.2527, 0.6771, 0.4731], ["Y", 0.1524, 0.4041, 0.8374], ["O", 0.7078, 0.2066, 0.4594], ["O", 0.9726, 0.9708, 0.4708], ["O", 0.3261, 0.5833, 0.5498], ["Y", 0.9041, 0.8833, 0.904], ["Y", 0.1676, 0.9557, 0.5716], ["O", 0.6209, 0.6416, 0.4437], ["O", 0.6974, 0.7918, 0.7218], ["O", 0.1195, 0.0828, 0.7145], ["Y", 0.2955, 0.2924, 0.5447], ["Y", 0.41, 0.6487, 0.8367], ["O", 0.9906, 0.5452, 0.4767], ["Y", 0.4223, 0.3794, 0.9158], ["O", 0.5313, 0.5275, 0.8071], ["O", 0.7636, 0.7534, 0.888], ["O", 0.3163, 0.5514, 0.9382], ["Y", 0.265, 0.2034, 0.7276], ["O", 0.4908, 0.8031, 0.6314], ["O", 0.3639, 0.18, 0.6714], ["O", 0.0299, 0.7551, 0.9414], ["O", 0.434, 0.8283, 0.5472], ["O", 0.0268, 0.761, 0.652], ["Y", 0.156, 0.1605, 0.9078], ["Y", 0.4125, 0.8959, 0.7599], ["Y", 0.4608, 0.014, 0.5256], ["O", 0.5251, 0.9788, 0.7065], ["O", 0.5619, 0.3214, 0.7076], ["O", 0.8853, 0.3121, 0.706], ["Y", 0.7238, 0.38, 0.6757], ["Y", 0.42, 0.885, 0.9187], ["O", 0.0218, 0.5263, 0.8024], ["Y", 0.6278, 0.8205, 0.5806], ["O", 0.6052, 0.6333, 0.5484]]}, "structure_after_r2scan": {"lattice_angstrom": [[11.229, 0.0, 0.0], [0.0, 11.229, 0.0], [0.0, 0.0, 32.974]], "sites_fractional": [["Ge", 0.0225, 0.0233, 0.4287], ["Ge", 0.2422, 0.2294, 0.4302], ["Ge", 0.9918, 0.4836, 0.4244], ["Ge", 0.2789, 0.7716, 0.4297], ["Ge", 0.4844, 0.9893, 0.4196], ["Ge", 0.7851, 0.271, 0.4212], ["Ge", 0.5273, 0.5199, 0.424], ["Ge", 0.7366, 0.7356, 0.4274], ["Ge", 0.3658, 0.1233, 0.38], ["Ge", 0.3796, 0.6303, 0.3836], ["Ge", 0.8869, 0.1229, 0.3812], ["Ge", 0.8729, 0.6212, 0.3835], ["Si", 0.1374, 0.3756, 0.3859], ["Si", 0.1322, 0.8792, 0.3878], ["Si", 0.6355, 0.3791, 0.3821], ["Si", 0.6333, 0.8777, 0.3838], ["Si", 0.2446, 0.9957, 0.3401], ["Si", 0.2531, 0.5012, 0.3423], ["Si", 0.753, 0.0017, 0.3412], ["Si", 0.7512, 0.5025, 0.3395], ["Ge", 0.0098, 0.2565, 0.3408], ["Ge", 0.0045, 0.7534, 0.3434], ["Ge", 0.5027, 0.2525, 0.3415], ["Ge", 0.5066, 0.7548, 0.3406], ["Ge", 0.1264, 0.1236, 0.298], ["Ge", 0.3736, 0.3764, 0.298], ["Ge", 0.1264, 0.6236, 0.298], ["Ge", 0.3736, 0.8764, 0.298], ["Ge", 0.6264, 0.1236, 0.298], ["Ge", 0.8736, 0.3764, 0.298], ["Ge", 0.6264, 0.6236, 0.298], ["Ge", 0.8736, 0.8764, 0.298], ["Ge", 0.0014, 0.9986, 0.2545], ["Ge", 0.2486, 0.2514, 0.2545], ["Ge", 0.0014, 0.4986, 0.2545], ["Ge", 0.2486, 0.7514, 0.2545], ["Ge", 0.5014, 0.9986, 0.2545], ["Ge", 0.7486, 0.2514, 0.2545], ["Ge", 0.5014, 0.4986, 0.2545], ["Ge", 0.7486, 0.7514, 0.2545], ["Ge", 0.3736, 0.1236, 0.2119], ["Ge", 0.3736, 0.6236, 0.2119], ["Ge", 0.8736, 0.1236, 0.2119], ["Ge", 0.8736, 0.6236, 0.2119], ["Si", 0.1264, 0.3764, 0.2119], ["Si", 0.1264, 0.8764, 0.2119], ["Si", 0.6264, 0.3764, 0.2119], ["Si", 0.6264, 0.8764, 0.2119], ["Si", 0.2486, 0.9986, 0.1703], ["Si", 0.2486, 0.4986, 0.1703], ["Si", 0.7486, 0.9986, 0.1703], ["Si", 0.7486, 0.4986, 0.1703], ["Ge", 0.0014, 0.2514, 0.1703], ["Ge", 0.0014, 0.7514, 0.1703], ["Ge", 0.5014, 0.2514, 0.1703], ["Ge", 0.5014, 0.7514, 0.1703], ["Ge", 0.1264, 0.1236, 0.1277], ["Ge", 0.3736, 0.3764, 0.1277], ["Ge", 0.1264, 0.6236, 0.1277], ["Ge", 0.3736, 0.8764, 0.1277], ["Ge", 0.6264, 0.1236, 0.1277], ["Ge", 0.8736, 0.3764, 0.1277], ["Ge", 0.6264, 0.6236, 0.1277], ["Ge", 0.8736, 0.8764, 0.1277], ["Ge", 0.9988, 0.0005, 0.0822], ["Ge", 0.2431, 0.2538, 0.083], ["Ge", 0.0005, 0.5023, 0.0832], ["Ge", 0.2465, 0.7507, 0.0831], ["Ge", 0.5007, 0.0021, 0.0844], ["Ge", 0.7466, 0.2495, 0.0848], ["Ge", 0.497, 0.5028, 0.0841], ["Ge", 0.7496, 0.752, 0.0832], ["Ge", 0.3676, 0.1223, 0.042], ["Ge", 0.3637, 0.6168, 0.0391], ["Ge", 0.8624, 0.1212, 0.0398], ["Ge", 0.8712, 0.6235, 0.0391], ["Si", 0.1258, 0.3845, 0.0385], ["Si", 0.1239, 0.8751, 0.0391], ["Si", 0.6236, 0.3772, 0.0443], ["Si", 0.6304, 0.8842, 0.0421], ["Si", 0.267, 0.9802, 0.0001], ["Si", 0.2466, 0.4947, 0.9914], ["Si", 0.7502, 0.9929, 0.9948], ["Si", 0.7528, 0.483, 0.0018], ["Ge", 0.9704, 0.2755, 0.0024], ["Ge", 0.0228, 0.7252, 0.9963], ["Ge", 0.4779, 0.2722, 0.0038], ["Ge", 0.4855, 0.7678, 0.0064], ["O", 0.765, 0.7655, 0.5564], ["O", 0.6108, 0.9523, 0.5395], ["O", 0.9852, 0.5067, 0.8973], ["O", 0.5142, 0.2371, 0.9526], ["O", 0.8111, 0.1277, 0.545], ["O", 0.3704, 0.3238, 0.5935], ["Y", 0.6637, 0.9107, 0.6774], ["O", 0.2964, 0.544, 0.6509], ["O", 0.4976, 0.238, 0.8765], ["O", 0.2507, 0.0085, 0.8685], ["O", 0.6769, 0.5488, 0.9673], ["Y", 0.8769, 0.3536, 0.912], ["O", 0.5194, 0.0765, 0.4623], ["O", 0.711, 0.7403, 0.6442], ["O", 0.2092, 0.893, 0.6291], ["O", 0.477, 0.4637, 0.4713], ["O", 0.8862, 0.9924, 0.7906], ["O", 0.4905, 0.4988, 0.8917], ["O", 0.2744, 0.0574, 0.5454], ["Y", 0.1004, 0.5378, 0.528], ["O", 0.3924, 0.8819, 0.4483], ["Y", 0.9323, 0.726, 0.5887], ["O", 0.8496, 0.3846, 0.9822], ["O", 0.7423, 0.9956, 0.8794], ["O", 0.662, 0.2758, 0.6154], ["O", 0.5098, 0.2508, 0.7954], ["O", 0.8431, 0.9067, 0.9725], ["O", 0.6205, 0.9731, 0.7923], ["O", 0.1342, 0.6114, 0.9831], ["Y", 0.3772, 0.346, 0.6589], ["Hf", 0.615, 0.1236, 0.9074], ["O", 0.74, 0.2361, 0.8806], ["Y", 0.6445, 0.1187, 0.5779], ["O", 0.7526, 0.7494, 0.8051], ["Y", 0.8463, 0.6005, 0.848], ["Hf", 0.1407, 0.8696, 0.8588], ["O", 0.4876, 0.7375, 0.8805], ["Y", 0.2368, 0.582, 0.7114], ["O", 0.7364, 0.5253, 0.7127], ["O", 0.2481, 0.2778, 0.7957], ["Y", 0.4107, 0.6319, 0.5096], ["Y", 0.9012, 0.1183, 0.7347], ["O", 0.9714, 0.9037, 0.5632], ["O", 0.7033, 0.3985, 0.528], ["Y", 0.362, 0.1561, 0.8339], ["O", 0.2436, 0.7893, 0.7149], ["Y", 0.5537, 0.4026, 0.578], ["O", 0.9142, 0.5631, 0.5494], ["Y", 0.0978, 0.6505, 0.7933], ["O", 0.4844, 0.7534, 0.7984], ["Y", 0.8239, 0.9342, 0.5198], ["O", 0.7368, 0.4863, 0.8024], ["Y", 0.2962, 0.6687, 0.6025], ["O", 0.2193, 0.8077, 0.8093], ["O", 0.2476, 0.2649, 0.882], ["O", 0.3244, 0.2591, 0.4751], ["Y", 0.7449, 0.6021, 0.5192], ["O", 0.3633, 0.3821, 0.9882], ["O", 0.3723, 0.8811, 0.9883], ["O", 0.5728, 0.9831, 0.6234], ["O", 0.0055, 0.2353, 0.9521], ["O", 0.2278, 0.03, 0.9563], ["O", 0.9983, 0.2486, 0.8701], ["Y", 0.8535, 0.6861, 0.6953], ["O", 0.2249, 0.7688, 0.9], ["Hf", 0.6086, 0.6186, 0.9149], ["O", 0.5478, 0.4669, 0.6418], ["Y", 0.6096, 0.3783, 0.8446], ["Y", 0.4008, 0.3966, 0.7632], ["O", 0.1274, 0.1318, 0.4475], ["O", 0.4573, 0.5709, 0.7258], ["O", 0.2019, 0.5491, 0.8607], ["Y", 0.5426, 0.1131, 0.7475], ["Y", 0.8669, 0.4134, 0.7605], ["O", 0.0073, 0.7368, 0.856], ["Y", 0.5499, 0.6339, 0.6719], ["O", 0.084, 0.3396, 0.534], ["O", 0.5096, 0.2083, 0.5393], ["O", 0.6728, 0.0682, 0.9627], ["O", 0.5194, 0.7377, 0.9551], ["Y", 0.0856, 0.8698, 0.6867], ["O", 0.8822, 0.8728, 0.7149], ["Y", 0.3846, 0.9664, 0.6509], ["Y", 0.6119, 0.8588, 0.8477], ["Y", 0.8666, 0.2931, 0.5184], ["O", 0.2619, 0.3688, 0.7135], ["O", 0.7853, 0.77, 0.476], ["O", 0.7181, 0.0452, 0.7222], ["Y", 0.8716, 0.1175, 0.842], ["O", 0.8927, 0.3695, 0.4461], ["O", 0.8944, 0.239, 0.7881], ["Y", 0.6141, 0.6194, 0.7697], ["O", 0.0068, 0.9875, 0.8799], ["Hf", 0.7621, 0.8905, 0.766], ["O", 0.0344, 0.6353, 0.7309], ["O", 0.5048, 0.9931, 0.8876], ["Hf", 0.1208, 0.6115, 0.9133], ["O", 0.2588, 0.5554, 0.7791], ["O", 0.7304, 0.4907, 0.8873], ["O", 0.3546, 0.0566, 0.7703], ["Y", 0.5444, 0.2696, 0.4809], ["O", 0.1262, 0.7066, 0.57], ["O", 0.2554, 0.7018, 0.4757], ["Y", 0.1251, 0.3747, 0.8388], ["O", 0.7323, 0.2203, 0.4681], ["O", 0.9477, 0.9814, 0.4717], ["O", 0.2996, 0.5398, 0.5486], ["Y", 0.8709, 0.8639, 0.9094], ["Y", 0.1596, 0.9041, 0.565], ["O", 0.6271, 0.6276, 0.4477], ["O", 0.6689, 0.7662, 0.7256], ["O", 0.081, 0.0607, 0.7141], ["Y", 0.2649, 0.2566, 0.5421], ["Y", 0.3757, 0.6273, 0.8377], ["O", 0.0382, 0.5559, 0.4672], ["Y", 0.3852, 0.3561, 0.9182], ["O", 0.495, 0.5019, 0.8093], ["O", 0.7328, 0.732, 0.8899], ["O", 0.245, 0.4934, 0.9402], ["Y", 0.2313, 0.1712, 0.7303], ["O", 0.4511, 0.7612, 0.6339], ["O", 0.3316, 0.1424, 0.6751], ["O", 0.0013, 0.7409, 0.9424], ["O", 0.3942, 0.8053, 0.5482], ["O", 0.9866, 0.7373, 0.6514], ["Y", 0.125, 0.1323, 0.9085], ["Y", 0.3696, 0.8604, 0.7593], ["Y", 0.4326, 0.9804, 0.5154], ["O", 0.4853, 0.9407, 0.7072], ["O", 0.5231, 0.2904, 0.7101], ["O", 0.8441, 0.2887, 0.7079], ["Y", 0.682, 0.3493, 0.6771], ["Y", 0.3872, 0.8694, 0.9183], ["O", 0.9865, 0.4958, 0.8081], ["Y", 0.5874, 0.7967, 0.5826], ["O", 0.5677, 0.6066, 0.5527]]}, "definitions": "The barrier for holes is the channel's valence edge less the insulator's, and that for electrons is the insulator's conduction edge less the channel's. By our own rule, the glass's valence edge passes over one filled level for every 20 anions, which in oxides usually puts it 0.2 to 0.7 eV under the highest, and with nitrogen can put it further. Its conduction edge passes over up to as many empty levels that are spread over fewer than ten atoms.", "run_times": ["r²SCAN and HSE06 on the channel's crystal in our DFT code (8 atoms): 227 s on 16 vCPUs (AMD EPYC).", "melt, quench and vibrations of the glass with PET-MAD, 6 runs (102 atoms): 1,525 to 1,653 s each on 4 vCPUs (AMD EPYC).", "r²SCAN relaxation of the glass in our DFT code, 6 runs (102 atoms): 103 to 610 s each on 16 vCPUs (AMD EPYC, Intel Xeon).", "levels of the glass in our DFT code, once with HSE06 and twice with dielectric-dependent PBE0, 6 runs (102 atoms): 237 to 523 s each on 16 vCPUs (AMD EPYC).", "melt and quench of the insulator on the channel with PET-MAD, 10 runs (224 atoms): 511 to 1,860 s each on 16 vCPUs (AMD EPYC, Intel Xeon).", "r²SCAN relaxation of the stack in our DFT code, 10 runs (224 atoms): 232 to 543 s each on 16 vCPUs (AMD EPYC, Intel Xeon)."]}